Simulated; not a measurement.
{"formula": "CsCrP2Se6S", "space_group": "C2", "property": "refractive index and optical absorption", "method": {"name": "r²SCAN+rVV10 by independent particles, moved to HSE06's gap, without excitons, local fields, phonons or spin–orbit coupling", "program": "dft", "known_error": "We have no test on magnets, and in our tests on 54 other crystals with direct gaps over 1.2 eV, it missed the refractive index measured below the gap by 3% on average."}, "notes": ["In a magnet one shift for all transitions is crude, and those within an ion's own shell, which colour many such crystals, are missing.", "HSE06 can open a false gap in a magnetic chalcogenide, pnictide or intermetallic compound of V, Cr, Fe, Co or Ni that is really a metal, or make a real gap far too wide: in one of our tests three times the measured one.", "The onsets share the error of HSE06's gap. In our tests on 44 magnetic insulators of 3d metals, HSE06 missed the measured gap, mostly an edge of absorption, by 0.7 eV on average, and was usually too wide.", "The remaining notes are on the crystal's structure and ground state.", "Without a U, the gap in r²SCAN+rVV10 of a compound with moments on an open d shell can be several times too narrow.", "r²SCAN+rVV10 can choose the wrong magnetic order, or give one to a crystal that really has none."], "structure": {"cell": {"a": 8.962, "b": 10.135, "c": 6.791, "beta": 98.37}, "sites": [["Cs", "2a", 0, 0, 0], ["Cr", "2b", 0, 0.5689, 0.5], ["P", "4c", 0.1958, 0.2203, 0.5734], ["Se", "4c", 0.1394, 0.3965, 0.7304], ["Se", "4c", 0.1589, 0.5917, 0.223], ["Se", "4c", 0.1836, 0.7389, 0.6823], ["S", "2b", 0, 0.0968, 0.5]], "relaxed_in": "r²SCAN+rVV10", "starting_structure": "a calculated one from the Open Quantum Materials Database"}, "values": {"refractive_index_at_long_wavelengths": 2.47, "electronic_permittivity": 6.09, "refractive_index_at_589_nm": 2.72, "refractive_index_at_589_nm_by_polarisation": {"perpendicular to the ab plane": 2.53, "along b": 2.76, "along a": 2.85}, "birefringence_at_long_wavelengths": 0.203, "birefringence_at_589_nm": 0.318, "abbe_number": null, "onset_of_direct_absorption_at_1_per_μm_eV": 2.54, "onset_above_band_gap_eV": 0.07, "onset_of_direct_absorption_at_10_per_μm_eV": 2.74, "direct_absorption_at_589_nm_per_μm": 0, "efficiency_of_an_ideal_solar_cell_0.5_μm_thick_by_direct_absorption_percent": 11.8}, "ground_state": {"method": "r²SCAN+rVV10", "program": "dft", "energy_above_hull_meV_per_atom": 4, "magnetic_order": "antiferromagnetic"}, "notes_on_the_results": {"notes": ["Every transition is moved up by 0.74 eV, which makes the least direct gap 2.47 eV, as in HSE06. That is also its band gap.", "The transition across r²SCAN+rVV10's least direct gap is weak: its Kane energy 2|p|²/m is 0.30 eV, as a mean over polarisations. The first transition at that point whose mean Kane energy is 1 eV or more lies 1.19 eV higher.", "Some polarisation reaches 1 per μm at 2.50 eV, and at 2.69 eV all of them do, a spread of 0.19 eV. The first polarisation lies perpendicular to the bc plane and the last at 15° from c, 76° apart.", "Up to 9 eV, the mean ε₂, smoothed by 0.1 eV, has peaks of 6.6 at 4.5 eV and 5.8 at 7.9 eV.", "The mean index rises by 0.4031 from 656 to 486 nm, for an Abbe number of 4.3, which doesn't count, since the crystal absorbs at or near those wavelengths.", "Sunlight (AM1.5G) offers 6.6 mA/cm² above the band gap of 2.47 eV, of which a film 500 nm thick on a mirror, with no reflection at its front, absorbs 5.9. With only the radiative loss of a perfect absorber with that gap, a film's efficiency would be 11.8%."]}, "run_times": {"this_property": ["HSE06 single point with band energies (22 atoms, 12 k-points, bands at 8 k-points, spin-polarised): 73 s on 16 vCPUs (AMD EPYC).", "r²SCAN+rVV10 single point with independent-particle optics (22 atoms, 72 k-points, 36-point k-mesh for the optics, 254 bands, k·p interpolation between the k-points, spin-polarised): 4.7 min on 16 vCPUs (AMD EPYC).", "r²SCAN+rVV10 single point with independent-particle optics (22 atoms, 72 k-points, 1 k-point for the optics, 50 empty bands, spin-polarised): 2.6 min on 16 vCPUs (AMD EPYC).", "Together these used 2.2 vCPU-hours."]}}